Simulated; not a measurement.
{"series": "the O vacancy in a stack of Al₂O₃ on Si(001), by its depth at interface 1, the upper (001) face of Si under Al₂O₃", "what_changes": "its depth, and with it the local bonds and strain, and the potential of any built-in field, which in a glass is an accident of this small cell", "about": "These values are gathered from the members' own records, and the series may have further members that aren't given here. A pair of members is compared in the methods that have both. The methods disagree on it if two put it in opposite orders, each by more than any stated margin, and it's otherwise too close to tell if one is within that margin. Signs are counted likewise. A percentage is null where the mean size is within the margin. Agreement between methods doesn't show that they're right.", "quantities": [{"quantity": "the formation energy of charge 0, in eV, with atoms exchanged with their elements", "methods_and_checks": ["Plane-wave PAW DFT, with waves that fade out about a cutoff of 510 eV and end at 561, the one k-point (¼, ¼, ¼) and 0.01 eV of Gaussian smearing. The meta-GGA r²SCAN and the screened hybrid HSE06 each relaxed all the atoms, at a fixed lattice. Each cell is a periodic stack of 200 to 350 atoms or so, and a charge's images are corrected for in a model of layered dielectrics. Each charge has the lowest form that a search found near that site with the charge kept at the defect. Where a level lies outside the stack's gap, one of its charges is only metastable, and may lie several eV over a form that gives its carrier to the bands. A layer's band edges are calculated apart, in the same functional on a k-mesh, and lined up by the potential at its inner atoms. They are the bulk material's, and lack a thin layer's confinement, though a monolayer's are those of the lone sheet. A crystal's have r²SCAN's shift from spin–orbit coupling, which nothing else has, and a glass's lie in the tails of its bands. Against 10 measured levels of dangling bonds at Si and SiC under SiO₂, HSE06 was 0.58 eV off on average (28% of the gap). That failed our check, as it did no better between like cases than predicting no change. On Si its +1/0 levels were on average 0.31 eV too low (28%), and its 0/−1 levels 0.13 eV too high (12%). On SiC those of a C adatom over a second-layer C, which may not be the measured centre, were 2.01 eV too high (62%). Against 46 measured levels of main-group defects in bulk crystals, placed in the middle of such stacks' channels, HSE06 gave a value for 43, and was 0.13 eV off on average (7% of the gap). That missed our marks, but beat predicting no change between like cases. Against 24 measured levels of transition metals placed likewise, HSE06 was 0.18 eV off on average (13% of the gap). That passed our check. Against 9 measured levels in insulators, which are less surely assigned, HSE06 gave a value for 7, and was 0.54 eV off on average (8% of the insulator's calculated gap), mostly too low. That missed our marks, but beat predicting no change between like cases. Against 36 measured valence offsets at insulators, HSE06 was 0.73 eV off on average (36% of their size), mostly too low. That missed our marks, but beat predicting no change between like cases. HSE06's isotropic hyperfine couplings were a median of 22% from 9 measured ones. That missed our marks, but beat predicting no change between like cases. On Al₂O₃ on Si(001): The disorder of so small a cell leaves a built-in field of about 0.7 V/nm in the film, in HSE06, which shifts its levels with depth. No vacancy was annealed. An ionic glass can close up around an ionised one, so charge +2 may reach lower forms, which would raise its levels. In two bulk cells of amorphous IGZO, anneals gained 0.5 to 0.9 eV, though much of that may have been the glass's own ageing."], "members": [{"member": "0.2 Å into the amorphous Al₂O₃ from interface 1, the upper (001) face of Si under Al₂O₃ (at O107, which was bonded to two Si and one Al)", "HSE06": 4.4, "HISS": 4.78, "r²SCAN": 4.67}, {"member": "1.4 Å into the amorphous Al₂O₃ from interface 1, the upper (001) face of Si under Al₂O₃ (at O112, which was bonded to two Al and one Si)", "note": "In r²SCAN charge 0 lies 1.04 eV lower, by its relaxation alone, once the defect has moved to a site nearby, which isn't counted here.", "HSE06": 5.46, "HISS": 5.89, "r²SCAN": 5.71}, {"member": "2.8 Å into the amorphous Al₂O₃ from interface 1, the upper (001) face of Si under Al₂O₃ (at O213, which was bonded to three Al)", "note": "In r²SCAN charge +2 lies 1.72 eV lower, by its relaxation alone, once the defect has moved to a site nearby, which isn't counted here.", "HSE06": 6.49, "HISS": 6.95, "r²SCAN": 6.78}, {"member": "4.3 Å into the amorphous Al₂O₃ from interface 1, the upper (001) face of Si under Al₂O₃ (at O149, which was bonded to three Al)", "note": "In charge 0 the atoms ended in different forms in HSE06 and r²SCAN, so part of their difference is one of structure. In HSE06's charge +2 and +1 the stack has rebonded well beyond the defect, and an atom over 5 Å away has moved by over 1 Å. Its energy and levels include that rearrangement. A cell of twice the area moves HSE06's energy of charge +2 by +0.32 eV, so the values aren't converged to better than that. In a cell of twice the area, charge +2 relaxed to other bonds, which is part of its change there. In HSE06 the far atoms' potential fits the model of charge +1 poorly, so its correction is less sure.", "HSE06": 6.43, "HISS": 6.95, "r²SCAN": 6.62}, {"member": "5.4 Å into the amorphous Al₂O₃ from interface 1, the upper (001) face of Si under Al₂O₃ (at O171, which was bonded to four Al)", "note": "A cell of twice the area moves HSE06's energy of charge +1 by -0.17 eV, so the values aren't converged to better than that. In HSE06's charge +2 the atoms that have moved or rebonded reach nearly or right across the cell, so that form may need its own periodic images. ", "HSE06": 6.59, "HISS": 7.09, "r²SCAN": 6.93}, {"member": "6.7 Å into the amorphous Al₂O₃ from interface 1, the upper (001) face of Si under Al₂O₃ (at O243, which was bonded to three Al)", "note": "In HSE06's charge +2 and +1 the stack has rebonded well beyond the defect, and an atom over 5 Å away has moved by over 1 Å. Its energy and levels include that rearrangement.", "HSE06": 5.55, "HISS": 5.94, "r²SCAN": 5.88}], "agreement": {"margin": 0.05, "all methods": {"on_each_member's_sign": {"agree": 6, "disagree": 0}, "on_each_pair's_order": {"agree": 13, "disagree": 0, "too_close_to_tell": 2}}, "HISS against HSE06": {"on_each_member's_sign": {"agree": 6, "disagree": 0}, "on_each_pair's_order": {"agree": 13, "disagree": 0, "too_close_to_tell": 2}, "mean_difference": 0.447, "mean_absolute_difference_as_percent_of_the_mean_size": 7.7, "mean_absolute_difference_in_changes_between_members_as_percent_of_their_mean_size": 7.1}, "r²SCAN against HSE06": {"on_each_member's_sign": {"agree": 6, "disagree": 0}, "on_each_pair's_order": {"agree": 15, "disagree": 0}, "mean_difference": 0.278, "mean_absolute_difference_as_percent_of_the_mean_size": 4.8, "mean_absolute_difference_in_changes_between_members_as_percent_of_their_mean_size": 6.8}}}, {"quantity": "the level +2/+1, in eV over the valence edge of Si"}, {"quantity": "the level +1/0, in eV over the valence edge of Si"}, {"quantity": "the formation energy of charge +2, in eV, with atoms exchanged with their elements and the Fermi level at the valence edge of Si"}, {"quantity": "the formation energy of charge +1, in eV, with atoms exchanged with their elements and the Fermi level at the valence edge of Si"}, {"quantity": "the level +2/0, in eV over the valence edge of Si"}]}